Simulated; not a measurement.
{"formula": "CaTa2O(P4O13)(P2O7)", "space_group": "C2/m", "property": "point defect", "of": {"defect": "interstitial O"}, "method": {"name": "HSE06 supercell at one k-point, with the atoms held where r²SCAN left them after a search in PBEsol, and corrected for its size", "program": "VASP 6.6.1, with our DFT code for the band gap and the permittivities, and pydefect 0.10.1 for the correction"}, "notes": ["Charges from +2 to −2 were calculated, in a supercell of 120 atoms whose images lie 10.6 Å apart. There, at one mean-value k-point, away from Γ, VASP relaxed 16 defect structures with PBEsol, and then, with r²SCAN, the best at each charge that the defect held. A relaxation stops, often at its first step in the second functional, once it is predicted to gain under 4 meV more in the first or 8 meV in the second, and that gain is counted. One that runs out of steps may have up to 50 meV left. The size correction (after Kumagai and Oba) uses a static permittivity of 6.7 to 7.9 by axis.", "Only its likeliest places were calculated, so a lower one may have been missed.", "The remaining notes are on the crystal's structure and ground state.", "In a wide-gap oxide of Ti, V, Nb, Ta, Mo or W, the gap in r²SCAN is typically 0 to 15% below the measured edge of absorption, by our tests."], "caution": "Some of these results are doubtful; see the notes after them.", "values": {"stable_charges": null, "transition_levels": null}, "structure": {"cell": {"a": 13.312, "b": 10.642, "c": 12.413, "beta": 96.08}, "sites": [["Ca", "4i", 0.2248, 0, 0.6334], ["Ta", "4g", 0, 0.2444, 0], ["Ta", "4i", 0.2867, 0, 0.3209], ["P", "4i", 0.1403, 0, 0.9088], ["P", "4i", 0.3434, 0, 0.043], ["P", "8j", 0.0597, 0.2644, 0.6027], ["P", "8j", 0.1108, 0.2399, 0.267], ["O", "4h", 0, 0.3321, 0.5], ["O", "4i", 0.1265, 0, 0.7896], ["O", "4i", 0.2595, 0, 0.9428], ["O", "4i", 0.2779, 0, 0.4601], ["O", "4i", 0.2974, 0, 0.1463], ["O", "8j", 0.0245, 0.1956, 0.3385], ["O", "8j", 0.0573, 0.2386, 0.1497], ["O", "8j", 0.0943, 0.3815, 0.9722], ["O", "8j", 0.0988, 0.1161, 0.9647], ["O", "8j", 0.1014, 0.3701, 0.6764], ["O", "8j", 0.1306, 0.1702, 0.5689], ["O", "8j", 0.1518, 0.364, 0.2991], ["O", "8j", 0.185, 0.1312, 0.2774]], "relaxed_in": "r²SCAN", "starting_structure": "a guess, made by putting other elements into another crystal's structure, and relaxing or resizing it with learned potentials"}, "ground_state": {"method": "r²SCAN", "program": "our DFT code", "energy_above_hull_meV_per_atom": 0, "magnetic_order": "none"}, "notes_on_the_results": {"notes": ["VASP then ran HSE06 on six of the defect's structures and on the perfect cell, with the atoms held. Those are the states that were stable in r²SCAN or might become so, and the hybrid hasn't tested any other charge. The valence-band top is the perfect cell's highest level, moved by r²SCAN's step from its k-point to the true top, and the gap of 4.8 eV is HSE06's by our DFT code. These values leave out spin–orbit coupling, which narrows the ground state's gap by 0.04 eV.", "Its levels in HSE06 aren't settled, since not every run finished soundly.", "Counting from the valence-band top, the study from r²SCAN's energies, in the same gap, has (+1/0) at 1.78 eV; (0/−2) at 2.87 eV.", "These further numbers aren't settled. By HSE06's own states, at +1, 0, −1 and −2, the metastable (−1/−2) lies 1.80 eV above the valence-band top, (+1/0) lies 1.82 eV above the valence-band top and (0/−2) lies 1.86 eV below the conduction-band bottom."], "on_the_method": {"known_error": "This sort of defect wasn't checked systematically, but donors' levels deeper than 0.1 eV were 0.3 eV from measured ones on average, and anion vacancies' 0.5 eV."}}, "run_times": {"this_property": ["Our DFT code, r²SCAN single point (60 atoms, 16 k-points): 8 s on 16 vCPUs (AMD EPYC).", "Our DFT code, HSE06 single point with band energies (60 atoms, 9 k-points, bands at 1 k-point): 4.2 min on 32 vCPUs (Intel Xeon).", "Our DFT code, r²SCAN single point with band energies (60 atoms, 30 k-points, bands at 4 k-points): 17 s on 16 vCPUs (AMD EPYC).", "Our DFT code, r²SCAN DFPT Γ-point phonons, permittivity and Born charges with their ground state (60 atoms, 16 k-points, further k-points of its own for the field's response): 7.6 min on 16 vCPUs (Intel Xeon).", "pydefect, finite-size charge corrections, 26 runs: 2 to 9 s each on 4 vCPUs, summing to 75 s.", "Its runs, timed or not, include those on the perfect crystal, and the semilocal search for the defect's structures."]}}